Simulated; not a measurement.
{"formula": "Ca2PdGa6", "space_group": "C2/m", "property": "optical response and colour of a metal", "method": {"name": "r²SCAN", "program": "dft", "known_error": "In our tests on 21 metals, its reflectance near 633 nm missed the measured one by 4 percentage points in the median, but by 19 to 28 in copper, TiN and AuAl₂, and in an earlier test by 38 in VN."}, "notes": ["The spectrum is that of independent particles, without local fields or spin–orbit coupling. The free electrons' damping isn't calculated, but taken as 0.1 eV. The transitions between bands are smeared by 0.1 eV, and their lifetimes, which would smooth peaks and dips, are left out.", "A reflectance is a flat surface's at normal incidence, and the colour is that of its mirror reflection in daylight. They and ε are means over polarisations. The film is free-standing and has that mean ε, and the sunlight is AM1.5G. The sphere is far smaller than the wavelength, and a value for a range is a mean over photon energy.", "The lowest plasmon is taken as the first energy at which ε₁ rises through zero with an ε₂ under 2, or under 5 if that zero is sharp. The strongest peak of energy loss can lie far higher. Over 8 eV ε₁ often grazes zero, so the plasmon can be many eV wide, and another zero could have counted. Its energy hasn't been tested against measurement."], "structure": {"cell": {"a": 10.166, "b": 5.834, "c": 6.055, "beta": 106.65}, "sites": [["Ca", "4i", 0.3535, 0, 0.1505], ["Pd", "2a", 0, 0, 0], ["Ga", "4i", 0.1183, 0, 0.679], ["Ga", "8j", 0.1353, 0.275, 0.3305]], "relaxed_in": "r²SCAN", "starting_structure": "a calculated one from the Alexandria database"}, "values": {"unscreened_plasma_energy_of_free_electrons_eV": 4.83, "least_unscreened_plasma_energy_over_polarisations_eV": 4.53, "polarisation_of_plasmon_and_onset": "none, as they are those of the mean ε", "lowest_plasmon_eV": 13.41, "interband_onset_eV": null, "reflectance_percent": {"450 nm": 62, "550 nm": 65, "633 nm": 64, "650 nm": 64}, "permittivity_at_633_nm": {"ε1": -8.2, "ε2": 28}, "interband_ε2": {"0.5 eV": 54, "0.75 eV": 53, "1 eV": 44, "1.25 eV": 39, "1.5 eV": 33, "2 eV": 27, "3 eV": 14, "5 eV": 5.9}, "plasmonic_quality_−ε1/ε2_at_633_nm": 0.29, "colour_CIELAB": {"L*": 84, "a*": -1, "b*": 2, "C*": 2}, "sunlight_absorbed_by_an_opaque_piece_percent": 34, "daylight_through_a_10_nm_film_percent": 18, "width_of_hyperbolic_range_eV": 0.0, "absorption_of_a_small_sphere_in_water_um2_per_um3": {"400 to 700 nm": 13, "700 to 1350 nm": 4.1}, "mean_interband_ε2_from_800_to_2500_nm": 44}, "ground_state": {"method": "r²SCAN", "program": "dft", "energy_above_hull_meV_per_atom": 67, "magnetic_order": "none"}, "notes_on_the_results": {"notes": ["The free electrons' plasma energy is 4.83 eV (5.0 along b, 5.0 at 32° from c and 4.5 at 49° from a). With the transitions between bands, the lowest plasmon lies at 13.41 eV, where the mean ε₁ rises through zero and ε₂, with the free electrons' part, is 0.35.", "The mean ε₂ of the transitions between bands is already over 1 at 0.3 eV, the lowest energy that is looked at, so no onset is given. A clear window, in which it stays under 1 just above the plasmon, is looked for only where the plasmon lies under 5 eV.", "At 633 nm, by axis, ε is −18 + 29i at 9° from a, −7.2 + 34i along b and 0.28 + 22i nearly perpendicular to the ab plane. Depending on the polarisation, the reflectance runs from 55 to 71%, a contrast of 16 points.", "The absorption of a small sphere of it in water has no strong, clear peak between 0.5 and 5 eV, but rises to 90 μm² per μm³ by 5 eV. The sphere's plasmon needs ε₁ near −3.5 and a small ε₂.", "From 0.94 eV to 1.68 eV, ε₁ is negative for one polarisation and positive for another, and that is the widest of several such stretches. But to count as hyperbolic it has to be larger in size than ε₂ in both, and no such range is 0.05 eV wide. Within that stretch it comes nearest at 1.12 eV, where ε is −14 + 38i at 14° from c and 5.2 + 48i at 30° from a."]}, "run_times": {"this_property": ["r²SCAN single point with independent-particle optics (9 atoms, 384 k-points, 126 bands, k·p interpolation between the k-points): 1.7 min on 4 vCPUs (AMD EPYC)."]}}